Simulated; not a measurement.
{"material": "ZrPd₃ on Ge(110)", "family": "metallic compounds on silicon and germanium", "design": {"semiconductor": "Ge", "face": "(110)", "contact": "ZrPd3"}, "name": "ZrPd₃ on Ge(110)", "semiconductor": "Ge", "semiconductor_face": "(110)", "contact": "ZrPd3", "contact_structure": "relaxed from COD 1523504", "contact_space_group": "P6_3/mmc", "spin": "none, so any magnetic order is left out", "terminating_element": null, "segregated_element": null, "method": "Periodic cells of alternating semiconductor and contact, each with two interfaces and its own orientation of the contact, which takes the strain. The learned potential PET-MAD chose each cell's endings and arrangement. Our DFT code then relaxed all but the semiconductor's middle in r²SCAN (PAW, 480 eV). A barrier joins r²SCAN's Fermi level to the bulk's HSE06 band edges through the electrostatic potential in that middle, with spin–orbit coupling in the valence edge. It and the interface energy are means of the cell's two interfaces. The interface energy is against the bulk semiconductor and the strained contact, whose strain energy is the learned potential's, at the chemical potentials given, which are in the middle of any range that is left free, and against the pure element for any added atoms. That with no reservoir has each cell at the potentials that favour it least, of those that the two crystals allow. A relaxation has settled once its forces are under 0.12 eV/Å and the next step promises under 0.03 eV, or once they are under 0.35 eV/Å and two steps have gained under 0.03 eV.", "check_against_measurements": {"summary": "This method failed its comparison with measurements on such contacts. Against published barriers of 12 compound contacts on Si and Ge, half of them sputtered nitrides and most with one reading, it was 0.30 eV off (root mean square). The difference between two contacts was 0.36 eV off, which is worse than the 0.26 eV of predicting none, and had the right sign in only 7 of 18 pairs that differ by 0.2 eV or more. Three of the nitrides, including the worst miss, had an amorphous layer at the interface, which the calculation lacks, but it fails without them too. SiGe and interface energies are unchecked. So these values are this method's, and aren't known to be a real contact's.", "properties": {}}, "known_limit": "In the comparison with measurements, six of the seven contacts on Ge whose electron barriers were calculated under 0.35 eV measure 0.49 to 0.60 eV. So a low calculated electron barrier on Ge, or a high one for holes, is probably not a real contact's.", "notes": ["every interface is clean and at 0 K; the search lets the outer 3 to 4 Å of each crystal mix, which for a reactive metal can take up most or all of the contact, as that may be only 11 Å thick", "the search is short and can miss the lowest arrangement, and the barriers have no image lowering or band bending", "the k-mesh is shifted to leave out the zone's centre, so states at a band's very edge aren't sampled; a negative barrier means that the Fermi level lies in the band, and its size is rough", "VASP supplied the band edges' small steps from the k-mesh to the true extrema, and the spin–orbit shift"], "caution": "Some of these results are doubtful; see the notes after them.", "electron_barrier_eV": 0.52, "hole_barrier_eV": 0.13, "hse06_band_gap_eV": 0.65, "interface_energy_J_per_m2": 0.85, "interface_energy_with_no_reservoir_J_per_m2": 1.07, "values_are": "means over the cells", "cells_without_a_result": 0, "barrier_standard_error_eV": 0.1, "barrier_standard_error_is": "from the 0.14 eV by which such a contact's cells usually scatter", "chemical_potentials_against_the_elements_eV": {"Ge": 0.0, "Zr": -1.72, "Pd": -0.57}, "cells": [{"contact_face": "(0001)", "contact_strains_percent": [2.6, 0.6], "area_angstrom2": 113.9, "formula": "Ge130Pd108Zr36", "electron_barrier_eV": 0.56, "hole_barrier_eV": 0.1, "interface_energy_J_per_m2": 0.87, "k_mesh": [6, 2, 1], "largest_force_eV_per_angstrom": 0.05, "relaxation_settled": true, "thickest_mixed_layer_angstrom": 0.0, "contact_atoms": 144, "contact_atoms_over_3.6_angstrom_from_the_semiconductors": 112, "structure_from_the_learned_potential": {"lattice_angstrom": [[0.0, 5.676, 0.0], [-20.067, 0.0, 0.0], [0.932, -2.85, 46.928]], "species": ["Pd", "Pd", "Pd", "Pd", "Pd", "Pd", "Pd", "Pd", "Pd", "Pd", "Pd", "Pd", "Zr", "Zr", "Zr", "Zr", "Zr", "Zr", "Zr", "Zr", "Pd", "Pd", "Pd", "Pd", "Pd", "Pd", "Pd", "Pd", "Pd", "Pd", "Pd", "Pd", "Ge", "Ge", "Ge", "Ge", "Ge", "Ge", "Ge", "Ge", "Ge", "Ge", "Ge", "Ge", "Ge", "Ge", "Ge", "Ge", "Ge", "Ge", "Ge", "Ge", "Ge", "Ge", "Ge", "Ge", "Ge", "Ge", "Ge", "Ge", "Ge", "Ge", "Ge", "Ge", "Ge", "Ge", "Ge", "Ge", "Ge", "Ge", "Ge", "Ge", "Ge", "Ge", "Ge", "Ge", "Ge", "Ge", "Ge", "Ge", "Ge", "Ge", "Ge", "Ge", "Ge", "Ge", "Ge", "Ge", "Ge", "Ge", "Ge", "Ge", "Ge", "Ge", "Ge", "Ge", "Ge", "Ge", "Ge", "Ge", "Ge", "Ge", "Ge", "Ge", "Ge", "Ge", "Ge", "Ge", "Ge", "Ge", "Ge", "Ge", "Ge", "Ge", "Ge", "Ge", "Ge", "Ge", "Ge", "Ge", "Ge", "Ge", "Ge", "Ge", "Ge", "Ge", "Ge", "Ge", "Ge", "Ge", "Ge", "Ge", "Ge", "Ge", "Ge", "Ge", "Ge", "Ge", "Ge", "Ge", "Ge", "Ge", "Ge", "Ge", "Ge", "Ge", "Ge", "Ge", "Ge", "Ge", "Ge", "Ge", "Ge", "Ge", "Ge", "Ge", "Ge", "Ge", "Ge", "Ge", "Ge", "Ge", "Pd", "Pd", "Pd", "Pd", "Pd", "Pd", "Pd", "Pd", "Pd", "Pd", "Pd", "Pd", "Zr", "Zr", "Zr", "Zr", "Zr", "Zr", "Zr", "Zr", "Pd", "Pd", "Pd", "Pd", "Pd", "Pd", "Pd", "Pd", "Pd", "Pd", "Pd", "Pd", "Pd", "Pd", "Pd", "Pd", "Pd", "Pd", "Pd", "Pd", "Pd", "Pd", "Pd", "Pd", "Zr", "Zr", "Zr", "Zr", "Pd", "Pd", "Pd", "Pd", "Zr", "Zr", "Zr", "Zr", "Pd", "Pd", "Pd", "Pd", "Pd", "Pd", "Pd", "Pd", "Pd", "Pd", "Pd", "Pd", "Pd", "Pd", "Pd", "Pd", "Zr", "Zr", "Zr", "Zr", "Pd", "Pd", "Pd", "Pd", "Pd", "Pd", "Pd", "Pd", "Pd", "Pd", "Pd", "Pd", "Pd", "Pd", "Pd", "Pd", "Zr", "Zr", "Zr", "Zr", "Pd", "Pd", "Pd", "Pd", "Pd", "Pd", "Pd", "Pd", "Pd", "Pd", "Pd", "Pd", "Zr", "Zr", "Zr", "Zr"], "cartesian_positions_angstrom": [[-6.291, 3.51, -16.596], [-16.325, 3.586, -16.597], [-18.884, 5.092, -16.594], [-8.851, 2.0, -16.591], [-3.842, 2.125, -16.594], [-13.871, 2.16, -16.594], [-13.876, 4.968, -16.594], [-3.838, 4.933, -16.592], [-1.293, 0.743, -16.587], [-11.327, 0.676, -16.586], [-8.87, 4.918, -16.555], [-18.905, 2.173, -16.554], [-11.337, 3.521, -16.525], [-1.304, 3.57, -16.525], [-16.404, 0.773, -16.474], [-6.37, 0.644, -16.475], [-18.021, 3.737, -14.418], [-7.986, 3.353, -14.413], [-2.977, 0.696, -14.379], [-13.013, 0.725, -14.377], [-13.021, 3.552, -14.339], [-2.99, 3.539, -14.339], [-5.44, 2.065, -14.314], [-0.462, 5.097, -14.312], [-15.475, 5.031, -14.314], [-10.498, 1.995, -14.307], [-5.471, 4.914, -14.268], [-15.501, 2.183, -14.268], [-10.54, 4.897, -14.244], [-0.51, 2.195, -14.241], [-8.018, 0.555, -14.161], [-18.048, 0.861, -14.159], [-12.023, 4.357, -12.127], [-1.992, 2.748, -12.122], [-4.02, 4.42, -12.121], [-14.054, 2.682, -12.12], [-9.972, 2.989, -12.114], [-20.004, 4.11, -12.114], [-6.06, 2.988, -12.091], [-16.094, 4.115, -12.092], [-8.015, 4.666, -12.051], [-18.047, 2.437, -12.047], [-10.04, 1.523, -10.08], [-1.991, 1.379, -10.073], [-12.024, 0.045, -10.072], [-0.009, 5.576, -10.081], [-6.006, 1.531, -10.066], [-16.04, 5.572, -10.067], [-4.028, 0.045, -10.045], [-14.062, 1.379, -10.047], [-8.022, 0.15, -9.944], [-18.057, 1.271, -9.942], [-2.005, 2.814, -8.054], [-12.044, 4.283, -8.054], [-14.039, 2.819, -8.042], [-4.0, 4.278, -8.042], [-18.06, 2.82, -8.025], [-10.045, 2.861, -8.026], [-8.026, 4.275, -8.026], [-6.006, 2.868, -8.017], [-0.007, 4.238, -8.028], [-16.043, 4.232, -8.02], [-14.047, 1.419, -6.02], [-10.033, 1.419, -6.02], [-6.02, 1.419, -6.02], [-2.007, 1.419, -6.02], [-18.06, 1.419, -6.02], [-12.04, 0.0, -6.02], [-8.027, 0.0, -6.02], [-4.013, 0.0, -6.02], [0.0, 0.0, -6.02], [-16.053, 0.0, -6.02], [-12.04, 4.257, -4.013], [-8.027, 4.257, -4.013], [-4.013, 4.257, -4.013], [0.0, 4.257, -4.013], [-16.053, 4.257, -4.013], [-10.033, 2.838, -4.013], [-6.02, 2.838, -4.013], [-2.007, 2.838, -4.013], [-18.06, 2.838, -4.013], [-14.047, 2.838, -4.013], [-10.033, 1.419, -2.007], [-6.02, 1.419, -2.007], [-2.007, 1.419, -2.007], [-18.06, 1.419, -2.007], [-14.047, 1.419, -2.007], [-8.027, 0.0, -2.007], [-4.013, 0.0, -2.007], [0.0, 0.0, -2.007], [-16.053, 0.0, -2.007], [-12.04, 0.0, -2.007], [-8.027, 4.257, 0.0], [-4.013, 4.257, 0.0], [0.0, 4.257, 0.0], [-16.053, 4.257, 0.0], [-12.04, 4.257, 0.0], [-6.02, 2.838, 0.0], [-2.007, 2.838, 0.0], [-18.06, 2.838, 0.0], [-14.047, 2.838, 0.0], [-10.033, 2.838, 0.0], [-6.02, 1.419, 2.007], [-2.007, 1.419, 2.007], [-18.06, 1.419, 2.007], [-14.047, 1.419, 2.007], [-10.033, 1.419, 2.007], [-4.013, 0.0, 2.007], [0.0, 0.0, 2.007], [-16.053, 0.0, 2.007], [-12.04, 0.0, 2.007], [-8.027, 0.0, 2.007], [-4.013, 4.257, 4.013], [0.0, 4.257, 4.013], [-16.053, 4.257, 4.013], [-12.04, 4.257, 4.013], [-8.027, 4.257, 4.013], [-2.007, 2.838, 4.013], [-18.06, 2.838, 4.013], [-14.047, 2.838, 4.013], [-10.033, 2.838, 4.013], [-6.02, 2.838, 4.013], [-2.007, 1.419, 6.02], [-18.06, 1.419, 6.02], [-14.047, 1.419, 6.02], [-10.033, 1.419, 6.02], [-6.02, 1.419, 6.02], [0.0, 0.0, 6.02], [-16.053, 0.0, 6.02], [-12.04, 0.0, 6.02], [-8.027, 0.0, 6.02], [-4.013, 0.0, 6.02], [-4.024, 4.23, 8.02], [-20.058, 4.238, 8.029], [-14.061, 2.865, 8.02], [-12.041, 4.271, 8.027], [-10.023, 2.857, 8.029], [-2.007, 2.82, 8.026], [-16.066, 4.275, 8.043], [-6.03, 2.817, 8.044], [-8.025, 4.281, 8.056], [-18.061, 2.813, 8.055], [-2.013, 1.272, 9.944], [-12.049, 0.141, 9.948], [-16.042, 0.04, 10.048], [-6.007, 1.373, 10.049], [-4.028, 5.568, 10.069], [-14.063, 1.523, 10.069], [-8.045, 0.04, 10.077], [-20.062, 5.576, 10.084], [-18.078, 1.375, 10.074], [-10.031, 1.515, 10.083], [-2.017, 2.433, 12.052], [-12.053, 4.657, 12.057], [-3.972, 4.108, 12.092], [-14.009, 2.979, 12.095], [-0.063, 4.106, 12.113], [-10.101, 2.978, 12.117], [-6.012, 2.678, 12.121], [-16.05, 4.413, 12.123], [-8.048, 4.341, 12.126], [-18.081, 2.74, 12.125], [-2.028, 0.849, 14.158], [-12.058, 0.552, 14.166], [-19.568, 2.182, 14.243], [-9.534, 4.891, 14.248], [-4.575, 2.169, 14.27], [-14.605, 4.906, 14.272], [-9.58, 1.986, 14.31], [-19.612, 5.086, 14.313], [-4.598, 5.019, 14.315], [-14.629, 2.057, 14.315], [-7.053, 3.546, 14.335], [-17.083, 3.527, 14.338], [-17.098, 0.685, 14.39], [-7.063, 0.716, 14.39], [-12.089, 3.349, 14.425], [-2.056, 3.722, 14.428], [-3.673, 0.759, 16.478], [-13.709, 0.637, 16.481], [-18.775, 3.559, 16.528], [-8.743, 3.511, 16.529], [-1.172, 2.159, 16.559], [-11.206, 4.911, 16.56], [-8.753, 0.666, 16.591], [-18.787, 0.733, 16.592], [-6.201, 4.957, 16.595], [-16.24, 4.92, 16.597], [-16.233, 2.116, 16.596], [-6.207, 2.152, 16.596], [-11.227, 1.991, 16.597], [-1.193, 5.08, 16.598], [-3.755, 3.573, 16.601], [-13.787, 3.5, 16.602], [-19.604, 4.969, 18.883], [-14.58, 2.086, 18.878], [-9.567, 4.934, 18.88], [-4.551, 2.131, 18.88], [-2.052, 0.746, 18.882], [-17.1, 3.523, 18.879], [-12.085, 0.652, 18.882], [-7.067, 3.55, 18.879], [-4.547, 4.985, 18.878], [-19.601, 2.137, 18.882], [-14.584, 4.939, 18.882], [-9.572, 2.101, 18.884], [-2.043, 3.569, 18.905], [-17.092, 0.686, 18.917], [-12.076, 3.502, 18.906], [-7.058, 0.708, 18.916], [-2.91, 2.109, 21.179], [-17.959, 4.927, 21.178], [-12.941, 2.073, 21.174], [-7.926, 4.926, 21.179], [-0.388, 0.712, 21.161], [-15.433, 3.525, 21.154], [-10.421, 0.684, 21.162], [-5.4, 3.546, 21.153], [-5.365, 0.708, 21.179], [-0.351, 3.55, 21.178], [-15.398, 0.69, 21.179], [-10.384, 3.524, 21.178], [-2.907, 5.0, 21.174], [-17.959, 2.146, 21.179], [-12.943, 4.964, 21.18], [-7.925, 2.145, 21.178], [-4.555, 4.953, 23.465], [-19.605, 2.125, 23.465], [-14.588, 4.953, 23.465], [-9.571, 2.106, 23.466], [-2.049, 0.704, 23.466], [-17.096, 3.542, 23.465], [-12.082, 0.691, 23.466], [-7.063, 3.528, 23.465], [-2.047, 3.54, 23.468], [-17.096, 0.702, 23.467], [-12.08, 3.527, 23.468], [-7.063, 0.689, 23.467], [-19.604, 4.962, 23.469], [-14.588, 2.114, 23.468], [-9.571, 4.942, 23.468], [-4.554, 2.114, 23.468], [-1.187, 2.088, 25.753], [-16.236, 4.945, 25.752], [-11.22, 2.087, 25.753], [-6.206, 4.909, 25.758], [-1.188, 4.983, 25.753], [-16.24, 2.161, 25.758], [-11.22, 4.982, 25.754], [-6.203, 2.125, 25.753], [-18.795, 0.711, 25.754], [-13.781, 3.545, 25.753], [-8.762, 0.685, 25.754], [-3.748, 3.526, 25.753], [-3.713, 0.687, 25.778], [-18.758, 3.549, 25.771], [-13.746, 0.709, 25.778], [-8.724, 3.522, 25.771], [-19.606, 4.974, 28.05], [-14.594, 2.146, 28.053], [-9.569, 4.937, 28.048], [-4.557, 2.1, 28.051], [-2.039, 0.685, 28.053], [-17.088, 3.582, 28.049], [-12.073, 0.71, 28.053], [-7.055, 3.488, 28.05], [-4.562, 4.924, 28.054], [-19.604, 2.131, 28.048], [-14.591, 4.969, 28.052], [-9.573, 2.095, 28.052], [-2.051, 3.523, 28.018], [-17.101, 0.73, 28.03], [-12.084, 3.544, 28.018], [-7.067, 0.662, 28.03]]}, "structure_relaxed_in_r2scan": {"lattice_angstrom": [[0.0, 5.676, 0.0], [-20.067, 0.0, 0.0], [0.93, -2.85, 46.871]], "species": ["Pd", "Pd", "Pd", "Pd", "Pd", "Pd", "Pd", "Pd", "Pd", "Pd", "Pd", "Pd", "Zr", "Zr", "Zr", "Zr", "Zr", "Zr", "Zr", "Zr", "Pd", "Pd", "Pd", "Pd", "Pd", "Pd", "Pd", "Pd", "Pd", "Pd", "Pd", "Pd", "Ge", "Ge", "Ge", "Ge", "Ge", "Ge", "Ge", "Ge", "Ge", "Ge", "Ge", "Ge", "Ge", "Ge", "Ge", "Ge", "Ge", "Ge", "Ge", "Ge", "Ge", "Ge", "Ge", "Ge", "Ge", "Ge", "Ge", "Ge", "Ge", "Ge", "Ge", "Ge", "Ge", "Ge", "Ge", "Ge", "Ge", "Ge", "Ge", "Ge", "Ge", "Ge", "Ge", "Ge", "Ge", "Ge", "Ge", "Ge", "Ge", "Ge", "Ge", "Ge", "Ge", "Ge", "Ge", "Ge", "Ge", "Ge", "Ge", "Ge", "Ge", "Ge", "Ge", "Ge", "Ge", "Ge", "Ge", "Ge", "Ge", "Ge", "Ge", "Ge", "Ge", "Ge", "Ge", "Ge", "Ge", "Ge", "Ge", "Ge", "Ge", "Ge", "Ge", "Ge", "Ge", "Ge", "Ge", "Ge", "Ge", "Ge", "Ge", "Ge", "Ge", "Ge", "Ge", "Ge", "Ge", "Ge", "Ge", "Ge", "Ge", "Ge", "Ge", "Ge", "Ge", "Ge", "Ge", "Ge", "Ge", "Ge", "Ge", "Ge", "Ge", "Ge", "Ge", "Ge", "Ge", "Ge", "Ge", "Ge", "Ge", "Ge", "Ge", "Ge", "Ge", "Ge", "Ge", "Ge", "Ge", "Ge", "Pd", "Pd", "Pd", "Pd", "Pd", "Pd", "Pd", "Pd", "Pd", "Pd", "Pd", "Pd", "Zr", "Zr", "Zr", "Zr", "Zr", "Zr", "Zr", "Zr", "Pd", "Pd", "Pd", "Pd", "Pd", "Pd", "Pd", "Pd", "Pd", "Pd", "Pd", "Pd", "Pd", "Pd", "Pd", "Pd", "Pd", "Pd", "Pd", "Pd", "Pd", "Pd", "Pd", "Pd", "Zr", "Zr", "Zr", "Zr", "Pd", "Pd", "Pd", "Pd", "Zr", "Zr", "Zr", "Zr", "Pd", "Pd", "Pd", "Pd", "Pd", "Pd", "Pd", "Pd", "Pd", "Pd", "Pd", "Pd", "Pd", "Pd", "Pd", "Pd", "Zr", "Zr", "Zr", "Zr", "Pd", "Pd", "Pd", "Pd", "Pd", "Pd", "Pd", "Pd", "Pd", "Pd", "Pd", "Pd", "Pd", "Pd", "Pd", "Pd", "Zr", "Zr", "Zr", "Zr", "Pd", "Pd", "Pd", "Pd", "Pd", "Pd", "Pd", "Pd", "Pd", "Pd", "Pd", "Pd", "Zr", "Zr", "Zr", "Zr"], "cartesian_positions_angstrom": [[-6.295, 3.506, -16.587], [-16.329, 3.59, -16.587], [-18.887, 5.093, -16.582], [-8.853, 2.004, -16.582], [-3.848, 2.142, -16.567], [-13.88, 2.174, -16.567], [-13.882, 4.954, -16.567], [-3.846, 4.923, -16.567], [-1.292, 0.739, -16.569], [-11.325, 0.682, -16.569], [-8.867, 4.929, -16.546], [-18.9, 2.168, -16.546], [-11.321, 3.523, -16.48], [-1.288, 3.574, -16.479], [-16.382, 0.775, -16.439], [-6.348, 0.646, -16.44], [-18.057, 3.737, -14.426], [-8.023, 3.359, -14.426], [-3.004, 0.708, -14.395], [-13.038, 0.712, -14.395], [-13.029, 3.545, -14.293], [-2.996, 3.55, -14.293], [-5.458, 2.098, -14.299], [-0.46, 5.109, -14.285], [-15.491, 4.999, -14.299], [-10.493, 1.988, -14.285], [-5.502, 4.922, -14.248], [-15.535, 2.174, -14.248], [-10.548, 4.904, -14.252], [-0.515, 2.193, -14.251], [-8.014, 0.558, -14.131], [-18.047, 0.863, -14.132], [-12.022, 4.359, -12.095], [-1.988, 2.741, -12.094], [-4.003, 4.381, -12.081], [-14.036, 2.717, -12.081], [-9.972, 2.988, -12.091], [-20.005, 4.11, -12.091], [-6.048, 2.968, -12.055], [-16.083, 4.13, -12.055], [-7.99, 4.639, -12.047], [-18.024, 2.458, -12.046], [-10.025, 1.514, -10.083], [-1.989, 1.356, -10.06], [-12.023, 0.066, -10.06], [0.008, 5.583, -10.083], [-6.013, 1.507, -10.052], [-16.047, 5.591, -10.052], [-4.029, 0.042, -10.029], [-14.062, 1.38, -10.029], [-8.022, 0.121, -9.939], [-18.056, 1.301, -9.938], [-2.003, 2.815, -8.06], [-12.038, 4.281, -8.06], [-14.037, 2.83, -8.039], [-4.002, 4.266, -8.04], [-18.061, 2.838, -8.017], [-10.047, 2.855, -8.029], [-8.028, 4.258, -8.018], [-6.004, 2.864, -8.016], [-0.012, 4.242, -8.029], [-16.038, 4.233, -8.017], [-14.047, 1.419, -6.02], [-10.033, 1.419, -6.02], [-6.02, 1.419, -6.02], [-2.007, 1.419, -6.02], [-18.06, 1.419, -6.02], [-12.04, 0.0, -6.02], [-8.027, 0.0, -6.02], [-4.013, 0.0, -6.02], [0.0, 0.0, -6.02], [-16.053, 0.0, -6.02], [-12.04, 4.257, -4.013], [-8.027, 4.257, -4.013], [-4.013, 4.257, -4.013], [0.0, 4.257, -4.013], [-16.053, 4.257, -4.013], [-10.033, 2.838, -4.013], [-6.02, 2.838, -4.013], [-2.007, 2.838, -4.013], [-18.06, 2.838, -4.013], [-14.047, 2.838, -4.013], [-10.033, 1.419, -2.007], [-6.02, 1.419, -2.007], [-2.007, 1.419, -2.007], [-18.06, 1.419, -2.007], [-14.047, 1.419, -2.007], [-8.027, 0.0, -2.007], [-4.013, 0.0, -2.007], [0.0, 0.0, -2.007], [-16.053, 0.0, -2.007], [-12.04, 0.0, -2.007], [-8.027, 4.257, 0.0], [-4.013, 4.257, 0.0], [0.0, 4.257, 0.0], [-16.053, 4.257, 0.0], [-12.04, 4.257, 0.0], [-6.02, 2.838, 0.0], [-2.007, 2.838, 0.0], [-18.06, 2.838, 0.0], [-14.047, 2.838, 0.0], [-10.033, 2.838, 0.0], [-6.02, 1.419, 2.007], [-2.007, 1.419, 2.007], [-18.06, 1.419, 2.007], [-14.047, 1.419, 2.007], [-10.033, 1.419, 2.007], [-4.013, 0.0, 2.007], [0.0, 0.0, 2.007], [-16.053, 0.0, 2.007], [-12.04, 0.0, 2.007], [-8.027, 0.0, 2.007], [-4.013, 4.257, 4.013], [0.0, 4.257, 4.013], [-16.053, 4.257, 4.013], [-12.04, 4.257, 4.013], [-8.027, 4.257, 4.013], [-2.007, 2.838, 4.013], [-18.06, 2.838, 4.013], [-14.047, 2.838, 4.013], [-10.033, 2.838, 4.013], [-6.02, 2.838, 4.013], [-2.007, 1.419, 6.02], [-18.06, 1.419, 6.02], [-14.047, 1.419, 6.02], [-10.033, 1.419, 6.02], [-6.02, 1.419, 6.02], [0.0, 0.0, 6.02], [-16.053, 0.0, 6.02], [-12.04, 0.0, 6.02], [-8.027, 0.0, 6.02], [-4.013, 0.0, 6.02], [-4.03, 4.233, 8.021], [-20.055, 4.242, 8.033], [-14.064, 2.861, 8.021], [-12.04, 4.258, 8.022], [-10.022, 2.852, 8.034], [-2.007, 2.836, 8.022], [-16.065, 4.266, 8.043], [-6.031, 2.827, 8.044], [-8.03, 4.28, 8.064], [-18.065, 2.812, 8.063], [-2.014, 1.3, 9.947], [-12.048, 0.115, 9.95], [-16.041, 0.036, 10.039], [-6.007, 1.378, 10.039], [-4.022, 5.587, 10.062], [-14.056, 1.504, 10.062], [-8.046, 0.061, 10.069], [-20.077, 5.581, 10.09], [-18.08, 1.355, 10.068], [-10.044, 1.511, 10.091], [-2.044, 2.454, 12.059], [-12.08, 4.632, 12.06], [-3.986, 4.127, 12.069], [-14.024, 2.961, 12.07], [-0.065, 4.109, 12.103], [-10.097, 2.98, 12.106], [-6.033, 2.715, 12.095], [-16.07, 4.376, 12.095], [-8.049, 4.355, 12.109], [-18.085, 2.735, 12.108], [-2.029, 0.854, 14.148], [-12.06, 0.548, 14.15], [-19.559, 2.182, 14.269], [-9.527, 4.895, 14.27], [-4.543, 2.164, 14.268], [-14.574, 4.913, 14.269], [-9.583, 1.98, 14.304], [-19.616, 5.099, 14.304], [-4.584, 4.988, 14.317], [-14.616, 2.089, 14.317], [-7.047, 3.536, 14.31], [-17.079, 3.541, 14.311], [-17.072, 0.698, 14.415], [-7.038, 0.704, 14.415], [-12.052, 3.352, 14.444], [-2.018, 3.726, 14.444], [-3.694, 0.764, 16.459], [-13.727, 0.636, 16.46], [-18.788, 3.562, 16.499], [-8.755, 3.513, 16.5], [-1.176, 2.156, 16.568], [-11.209, 4.919, 16.569], [-8.751, 0.672, 16.592], [-18.784, 0.727, 16.592], [-6.194, 4.944, 16.589], [-16.23, 4.912, 16.59], [-16.227, 2.132, 16.589], [-6.197, 2.164, 16.59], [-11.223, 1.995, 16.605], [-1.19, 5.081, 16.605], [-3.746, 3.579, 16.609], [-13.78, 3.496, 16.61], [-19.607, 4.975, 18.875], [-14.588, 2.091, 18.871], [-9.571, 4.933, 18.864], [-4.557, 2.129, 18.869], [-2.06, 0.74, 18.867], [-17.106, 3.528, 18.862], [-12.093, 0.658, 18.867], [-7.073, 3.547, 18.862], [-4.554, 4.983, 18.87], [-19.604, 2.141, 18.864], [-14.59, 4.945, 18.87], [-9.573, 2.099, 18.875], [-2.053, 3.566, 18.903], [-17.095, 0.69, 18.908], [-12.086, 3.508, 18.904], [-7.061, 0.709, 18.908], [-2.914, 2.103, 21.166], [-17.963, 4.928, 21.162], [-12.944, 2.067, 21.165], [-7.93, 4.919, 21.164], [-0.381, 0.717, 21.148], [-15.424, 3.528, 21.142], [-10.414, 0.68, 21.148], [-5.39, 3.545, 21.141], [-5.367, 0.706, 21.168], [-0.351, 3.55, 21.164], [-15.401, 0.691, 21.168], [-10.384, 3.523, 21.164], [-2.91, 5.006, 21.165], [-17.964, 2.155, 21.164], [-12.947, 4.97, 21.166], [-7.93, 2.146, 21.162], [-4.557, 4.955, 23.451], [-19.607, 2.132, 23.45], [-14.59, 4.955, 23.451], [-9.573, 2.102, 23.452], [-2.049, 0.707, 23.454], [-17.097, 3.545, 23.448], [-12.082, 0.69, 23.454], [-7.064, 3.527, 23.448], [-2.047, 3.543, 23.45], [-17.099, 0.706, 23.452], [-12.08, 3.53, 23.45], [-7.066, 0.692, 23.452], [-19.606, 4.97, 23.451], [-14.59, 2.118, 23.451], [-9.573, 4.94, 23.45], [-4.556, 2.117, 23.45], [-1.183, 2.089, 25.738], [-16.232, 4.94, 25.735], [-11.216, 2.08, 25.737], [-6.202, 4.904, 25.736], [-1.182, 4.992, 25.736], [-16.236, 2.168, 25.736], [-11.216, 4.983, 25.738], [-6.199, 2.131, 25.735], [-18.795, 0.711, 25.737], [-13.778, 3.544, 25.733], [-8.762, 0.684, 25.737], [-3.745, 3.528, 25.733], [-3.722, 0.689, 25.758], [-18.765, 3.554, 25.751], [-13.756, 0.706, 25.758], [-8.732, 3.517, 25.751], [-19.608, 4.978, 28.034], [-14.592, 2.144, 28.027], [-9.573, 4.935, 28.023], [-4.556, 2.106, 28.028], [-2.04, 0.688, 28.036], [-17.086, 3.578, 28.031], [-12.073, 0.708, 28.036], [-7.052, 3.494, 28.031], [-4.558, 4.927, 28.027], [-19.606, 2.136, 28.023], [-14.589, 4.966, 28.028], [-9.575, 2.094, 28.033], [-2.052, 3.527, 27.991], [-17.094, 0.728, 27.996], [-12.085, 3.545, 27.992], [-7.061, 0.669, 27.996]]}}, {"contact_face": "(10-11)", "contact_strains_percent": [0.6, -4.3], "area_angstrom2": 113.9, "formula": "Ge129Pd86Zr25", "electron_barrier_eV": 0.48, "hole_barrier_eV": 0.17, "interface_energy_J_per_m2": 0.82, "k_mesh": [6, 2, 1], "largest_force_eV_per_angstrom": 0.079, "relaxation_settled": true, "thickest_mixed_layer_angstrom": 2.2, "contact_atoms": 111, "contact_atoms_over_3.6_angstrom_from_the_semiconductors": 72, "structure_from_the_learned_potential": {"lattice_angstrom": [[0.0, 5.676, 0.0], [-20.067, 0.0, 0.0], [-8.245, -0.066, 41.335]], "species": ["Zr", "Zr", "Pd", "Pd", "Pd", "Zr", "Pd", "Pd", "Pd", "Zr", "Pd", "Pd", "Pd", "Zr", "Pd", "Zr", "Pd", "Pd", "Pd", "Ge", "Pd", "Pd", "Pd", "Zr", "Pd", "Pd", "Pd", "Pd", "Pd", "Pd", "Pd", "Ge", "Ge", "Pd", "Ge", "Ge", "Ge", "Pd", "Ge", "Ge", "Ge", "Ge", "Ge", "Ge", "Ge", "Ge", "Ge", "Ge", "Ge", "Ge", "Ge", "Ge", "Ge", "Ge", "Ge", "Ge", "Ge", "Ge", "Ge", "Ge", "Ge", "Ge", "Ge", "Ge", "Ge", "Ge", "Ge", "Ge", "Ge", "Ge", "Ge", "Ge", "Ge", "Ge", "Ge", "Ge", "Ge", "Ge", "Ge", "Ge", "Ge", "Ge", "Ge", "Ge", "Ge", "Ge", "Ge", "Ge", "Ge", "Ge", "Ge", "Ge", "Ge", "Ge", "Ge", "Ge", "Ge", "Ge", "Ge", "Ge", "Ge", "Ge", "Ge", "Ge", "Ge", "Ge", "Ge", "Ge", "Ge", "Ge", "Ge", "Ge", "Ge", "Ge", "Ge", "Ge", "Ge", "Ge", "Ge", "Ge", "Ge", "Ge", "Ge", "Ge", "Ge", "Ge", "Ge", "Ge", "Ge", "Ge", "Ge", "Ge", "Ge", "Ge", "Ge", "Ge", "Ge", "Ge", "Ge", "Ge", "Ge", "Ge", "Ge", "Ge", "Ge", "Ge", "Ge", "Ge", "Ge", "Ge", "Ge", "Ge", "Ge", "Ge", "Ge", "Ge", "Ge", "Ge", "Pd", "Ge", "Ge", "Pd", "Pd", "Pd", "Zr", "Pd", "Pd", "Pd", "Pd", "Pd", "Zr", "Pd", "Pd", "Ge", "Pd", "Pd", "Zr", "Zr", "Pd", "Pd", "Pd", "Pd", "Pd", "Pd", "Zr", "Zr", "Pd", "Pd", "Pd", "Pd", "Zr", "Zr", "Pd", "Pd", "Pd", "Pd", "Zr", "Zr", "Pd", "Pd", "Pd", "Pd", "Pd", "Pd", "Pd", "Pd", "Pd", "Pd", "Pd", "Pd", "Zr", "Zr", "Pd", "Pd", "Zr", "Zr", "Pd", "Pd", "Pd", "Pd", "Zr", "Zr", "Pd", "Pd", "Pd", "Pd", "Pd", "Pd", "Zr", "Zr", "Pd", "Pd", "Pd", "Pd", "Pd", "Pd", "Pd", "Pd", "Pd", "Pd"], "cartesian_positions_angstrom": [[-18.341, 4.876, -16.755], [-8.323, 1.946, -16.596], [-8.332, 4.821, -16.656], [-18.368, 2.026, -16.652], [-0.608, 0.604, -16.24], [-5.583, 4.856, -16.206], [-0.557, 3.481, -16.2], [-10.676, 0.536, -16.27], [-10.674, 3.406, -16.266], [-15.726, 2.025, -16.213], [-5.554, 1.97, -16.224], [-15.745, 4.868, -16.26], [-13.028, 1.968, -15.898], [-13.05, 4.816, -15.864], [-2.929, 4.812, -15.78], [-2.846, 1.997, -15.494], [-7.245, 3.34, -14.524], [-17.512, 3.566, -14.37], [-7.211, 0.546, -14.297], [-19.661, 5.09, -14.195], [-17.495, 0.739, -14.176], [-9.649, 1.93, -14.094], [-14.727, 0.577, -14.052], [-9.494, 4.836, -14.06], [-14.757, 3.447, -14.013], [-4.6, 3.414, -13.944], [-20.048, 2.014, -13.921], [-4.513, 0.609, -13.847], [-11.994, 3.313, -13.776], [-11.956, 0.544, -13.725], [-1.857, 5.671, -13.437], [-16.239, 4.88, -12.616], [-6.192, 2.085, -12.556], [-2.313, 2.657, -12.45], [-13.592, 2.01, -12.405], [-18.223, 2.413, -12.294], [-3.651, 4.67, -12.092], [-7.584, 4.288, -12.06], [-0.296, 3.936, -12.0], [-11.47, 4.704, -11.882], [-9.623, 2.952, -11.834], [-2.008, 1.529, -10.262], [-16.068, 5.584, -10.183], [-6.073, 1.424, -10.108], [-0.085, 5.599, -10.1], [-18.084, 1.317, -10.084], [-14.079, 1.394, -10.07], [-8.021, 5.606, -10.079], [-4.008, 0.097, -9.954], [-9.949, 1.44, -9.904], [-12.027, 0.086, -9.815], [-1.992, 2.794, -8.092], [-18.091, 2.804, -8.08], [-6.01, 2.846, -8.063], [-16.084, 4.249, -8.083], [-14.075, 2.832, -8.056], [-0.024, 4.256, -8.035], [-3.984, 4.246, -8.029], [-7.98, 4.295, -8.019], [-9.966, 2.88, -7.956], [-12.026, 4.204, -7.959], [-14.047, 1.419, -6.02], [-10.033, 1.419, -6.02], [-6.02, 1.419, -6.02], [-2.007, 1.419, -6.02], [-18.06, 1.419, -6.02], [-12.04, 0.0, -6.02], [-8.027, 0.0, -6.02], [-4.013, 0.0, -6.02], [0.0, 0.0, -6.02], [-16.053, 0.0, -6.02], [-12.04, 4.257, -4.013], [-8.027, 4.257, -4.013], [-4.013, 4.257, -4.013], [0.0, 4.257, -4.013], [-16.053, 4.257, -4.013], [-10.033, 2.838, -4.013], [-6.02, 2.838, -4.013], [-2.007, 2.838, -4.013], [-18.06, 2.838, -4.013], [-14.047, 2.838, -4.013], [-10.033, 1.419, -2.007], [-6.02, 1.419, -2.007], [-2.007, 1.419, -2.007], [-18.06, 1.419, -2.007], [-14.047, 1.419, -2.007], [-8.027, 0.0, -2.007], [-4.013, 0.0, -2.007], [0.0, 0.0, -2.007], [-16.053, 0.0, -2.007], [-12.04, 0.0, -2.007], [-8.027, 4.257, 0.0], [-4.013, 4.257, 0.0], [0.0, 4.257, 0.0], [-16.053, 4.257, 0.0], [-12.04, 4.257, 0.0], [-6.02, 2.838, 0.0], [-2.007, 2.838, 0.0], [-18.06, 2.838, 0.0], [-14.047, 2.838, 0.0], [-10.033, 2.838, 0.0], [-6.02, 1.419, 2.007], [-2.007, 1.419, 2.007], [-18.06, 1.419, 2.007], [-14.047, 1.419, 2.007], [-10.033, 1.419, 2.007], [-4.013, 0.0, 2.007], [0.0, 0.0, 2.007], [-16.053, 0.0, 2.007], [-12.04, 0.0, 2.007], [-8.027, 0.0, 2.007], [-4.013, 4.257, 4.013], [0.0, 4.257, 4.013], [-16.053, 4.257, 4.013], [-12.04, 4.257, 4.013], [-8.027, 4.257, 4.013], [-2.007, 2.838, 4.013], [-18.06, 2.838, 4.013], [-14.047, 2.838, 4.013], [-10.033, 2.838, 4.013], [-6.02, 2.838, 4.013], [-2.007, 1.419, 6.02], [-18.06, 1.419, 6.02], [-14.047, 1.419, 6.02], [-10.033, 1.419, 6.02], [-6.02, 1.419, 6.02], [0.0, 0.0, 6.02], [-16.053, 0.0, 6.02], [-12.04, 0.0, 6.02], [-8.027, 0.0, 6.02], [-4.013, 0.0, 6.02], [-12.044, 4.204, 7.968], [-14.095, 2.852, 7.998], [-16.091, 4.262, 8.012], [-0.036, 4.259, 8.03], [-3.988, 4.264, 8.035], [-7.985, 4.248, 8.064], [-9.99, 2.835, 8.051], [-18.09, 2.853, 8.05], [-5.985, 2.81, 8.056], [-2.018, 2.808, 8.079], [-12.027, 0.079, 9.832], [-14.113, 1.425, 9.984], [-0.028, 0.072, 9.984], [-16.143, 5.666, 10.01], [-6.038, 1.337, 10.052], [-9.973, 1.387, 10.054], [-3.932, 5.664, 10.059], [-18.082, 1.459, 10.089], [-8.016, 5.56, 10.163], [-1.999, 1.54, 10.226], [-3.52, 4.03, 11.898], [-12.381, 4.67, 11.922], [-14.236, 2.933, 11.943], [-5.965, 2.612, 12.156], [-16.342, 4.42, 12.15], [-0.307, 4.71, 12.183], [-10.244, 1.945, 12.435], [-1.556, 2.568, 12.446], [-7.562, 4.712, 12.523], [-17.801, 2.102, 12.507], [-2.009, 0.043, 13.652], [-11.862, 0.486, 13.775], [-11.838, 3.249, 13.798], [-3.89, 2.144, 13.916], [-19.369, 0.569, 13.909], [-19.336, 3.371, 13.961], [-9.078, 3.377, 14.034], [-9.08, 0.479, 14.053], [-6.33, 0.678, 14.101], [-14.255, 4.764, 14.176], [-16.622, 0.486, 14.124], [-14.172, 1.867, 14.163], [-4.259, 4.945, 14.25], [-16.599, 3.296, 14.465], [-6.401, 3.493, 14.558], [-0.83, 1.912, 15.714], [-10.768, 4.752, 15.894], [-10.792, 1.899, 15.925], [-0.825, 4.739, 15.88], [-18.214, 1.908, 16.21], [-8.118, 4.798, 16.315], [-3.148, 0.538, 16.25], [-3.163, 3.366, 16.26], [-8.121, 1.924, 16.25], [-18.229, 4.807, 16.203], [-13.132, 3.338, 16.327], [-13.138, 0.477, 16.332], [-5.45, 1.94, 16.679], [-15.496, 4.759, 16.659], [-15.502, 1.892, 16.614], [-5.505, 4.807, 16.804], [-9.755, 0.487, 18.149], [-19.789, 3.327, 18.058], [-9.751, 3.363, 18.138], [-19.8, 0.56, 18.068], [-2.04, 4.791, 18.473], [-12.081, 1.923, 18.528], [-7.083, 0.551, 18.517], [-17.112, 3.341, 18.44], [-7.08, 3.346, 18.511], [-17.113, 0.502, 18.445], [-2.043, 1.954, 18.427], [-12.076, 4.76, 18.535], [-4.372, 3.342, 18.847], [-14.42, 0.476, 18.854], [-4.366, 0.571, 18.848], [-14.422, 3.367, 18.843], [-8.704, 4.776, 20.291], [-18.725, 1.93, 20.241], [-8.722, 1.94, 20.35], [-18.712, 4.763, 20.277], [-0.972, 0.518, 20.651], [-11.016, 3.352, 20.732], [-5.996, 4.788, 20.683], [-16.028, 1.927, 20.678], [-5.994, 1.952, 20.679], [-16.03, 4.758, 20.675], [-0.973, 3.353, 20.654], [-11.015, 0.512, 20.735], [-3.284, 1.939, 21.044], [-13.34, 4.76, 21.112], [-3.289, 4.782, 21.085], [-13.328, 1.928, 21.132], [-7.615, 3.339, 22.515], [-17.644, 0.474, 22.505], [-7.622, 0.568, 22.514], [-17.642, 3.362, 22.518], [-19.974, 1.924, 22.878], [-9.928, 4.771, 22.956], [-4.922, 3.356, 22.858], [-14.943, 0.502, 22.907], [-4.921, 0.555, 22.856], [-14.946, 3.333, 22.914], [-19.986, 4.762, 22.854], [-9.942, 1.954, 22.967], [-2.251, 0.491, 23.236], [-12.249, 3.326, 23.32], [-2.255, 3.373, 23.245], [-12.236, 0.552, 23.308]]}, "structure_relaxed_in_r2scan": {"lattice_angstrom": [[0.0, 5.676, 0.0], [-20.067, 0.0, 0.0], [-8.255, -0.069, 41.268]], "species": ["Zr", "Zr", "Pd", "Pd", "Pd", "Zr", "Pd", "Pd", "Pd", "Zr", "Pd", "Pd", "Pd", "Zr", "Pd", "Zr", "Pd", "Pd", "Pd", "Ge", "Pd", "Pd", "Pd", "Zr", "Pd", "Pd", "Pd", "Pd", "Pd", "Pd", "Pd", "Ge", "Ge", "Pd", "Ge", "Ge", "Ge", "Pd", "Ge", "Ge", "Ge", "Ge", "Ge", "Ge", "Ge", "Ge", "Ge", "Ge", "Ge", "Ge", "Ge", "Ge", "Ge", "Ge", "Ge", "Ge", "Ge", "Ge", "Ge", "Ge", "Ge", "Ge", "Ge", "Ge", "Ge", "Ge", "Ge", "Ge", "Ge", "Ge", "Ge", "Ge", "Ge", "Ge", "Ge", "Ge", "Ge", "Ge", "Ge", "Ge", "Ge", "Ge", "Ge", "Ge", "Ge", "Ge", "Ge", "Ge", "Ge", "Ge", "Ge", "Ge", "Ge", "Ge", "Ge", "Ge", "Ge", "Ge", "Ge", "Ge", "Ge", "Ge", "Ge", "Ge", "Ge", "Ge", "Ge", "Ge", "Ge", "Ge", "Ge", "Ge", "Ge", "Ge", "Ge", "Ge", "Ge", "Ge", "Ge", "Ge", "Ge", "Ge", "Ge", "Ge", "Ge", "Ge", "Ge", "Ge", "Ge", "Ge", "Ge", "Ge", "Ge", "Ge", "Ge", "Ge", "Ge", "Ge", "Ge", "Ge", "Ge", "Ge", "Ge", "Ge", "Ge", "Ge", "Ge", "Ge", "Ge", "Ge", "Ge", "Ge", "Ge", "Ge", "Ge", "Ge", "Ge", "Ge", "Pd", "Ge", "Ge", "Pd", "Pd", "Pd", "Zr", "Pd", "Pd", "Pd", "Pd", "Pd", "Zr", "Pd", "Pd", "Ge", "Pd", "Pd", "Zr", "Zr", "Pd", "Pd", "Pd", "Pd", "Pd", "Pd", "Zr", "Zr", "Pd", "Pd", "Pd", "Pd", "Zr", "Zr", "Pd", "Pd", "Pd", "Pd", "Zr", "Zr", "Pd", "Pd", "Pd", "Pd", "Pd", "Pd", "Pd", "Pd", "Pd", "Pd", "Pd", "Pd", "Zr", "Zr", "Pd", "Pd", "Zr", "Zr", "Pd", "Pd", "Pd", "Pd", "Zr", "Zr", "Pd", "Pd", "Pd", "Pd", "Pd", "Pd", "Zr", "Zr", "Pd", "Pd", "Pd", "Pd", "Pd", "Pd", "Pd", "Pd", "Pd", "Pd"], "cartesian_positions_angstrom": [[-18.36, 4.859, -16.741], [-8.322, 1.951, -16.56], [-8.351, 4.813, -16.62], [-18.376, 2.027, -16.609], [-0.614, 0.6, -16.212], [-5.607, 4.847, -16.196], [-0.589, 3.444, -16.198], [-10.679, 0.551, -16.23], [-10.685, 3.398, -16.225], [-15.748, 2.029, -16.188], [-5.561, 1.976, -16.212], [-15.745, 4.878, -16.214], [-13.031, 1.967, -15.857], [-13.028, 4.816, -15.825], [-2.95, 4.799, -15.801], [-2.863, 1.976, -15.531], [-7.234, 3.331, -14.49], [-17.448, 3.552, -14.304], [-7.214, 0.532, -14.312], [-19.705, 4.974, -14.237], [-17.502, 0.671, -14.218], [-9.63, 1.922, -14.031], [-14.723, 0.601, -14.04], [-9.493, 4.826, -14.044], [-14.716, 3.462, -14.013], [-4.579, 3.39, -13.952], [-20.028, 2.029, -13.889], [-4.528, 0.574, -13.879], [-11.987, 3.287, -13.743], [-11.96, 0.55, -13.706], [-1.848, 5.655, -13.481], [-16.188, 4.894, -12.596], [-6.13, 2.057, -12.577], [-2.308, 2.64, -12.441], [-13.609, 2.019, -12.376], [-18.234, 2.367, -12.297], [-3.656, 4.667, -12.126], [-7.569, 4.247, -12.03], [-0.324, 3.928, -11.949], [-11.517, 4.7, -11.865], [-9.655, 3.03, -11.779], [-1.98, 1.566, -10.231], [-16.053, 5.578, -10.152], [-6.088, 1.423, -10.104], [-0.069, 5.625, -10.094], [-18.054, 1.314, -10.076], [-14.08, 1.401, -10.04], [-8.039, 5.599, -10.092], [-3.994, 0.125, -9.987], [-9.965, 1.444, -9.924], [-12.038, 0.089, -9.804], [-1.99, 2.811, -8.074], [-18.086, 2.814, -8.075], [-6.004, 2.858, -8.07], [-16.079, 4.247, -8.064], [-14.071, 2.847, -8.036], [-0.019, 4.267, -8.034], [-3.982, 4.269, -8.04], [-7.985, 4.298, -8.02], [-9.962, 2.869, -7.961], [-12.016, 4.201, -7.953], [-14.047, 1.419, -6.02], [-10.033, 1.419, -6.02], [-6.02, 1.419, -6.02], [-2.007, 1.419, -6.02], [-18.06, 1.419, -6.02], [-12.04, 0.0, -6.02], [-8.027, 0.0, -6.02], [-4.013, 0.0, -6.02], [0.0, 0.0, -6.02], [-16.053, 0.0, -6.02], [-12.04, 4.257, -4.013], [-8.027, 4.257, -4.013], [-4.013, 4.257, -4.013], [0.0, 4.257, -4.013], [-16.053, 4.257, -4.013], [-10.033, 2.838, -4.013], [-6.02, 2.838, -4.013], [-2.007, 2.838, -4.013], [-18.06, 2.838, -4.013], [-14.047, 2.838, -4.013], [-10.033, 1.419, -2.007], [-6.02, 1.419, -2.007], [-2.007, 1.419, -2.007], [-18.06, 1.419, -2.007], [-14.047, 1.419, -2.007], [-8.027, 0.0, -2.007], [-4.013, 0.0, -2.007], [0.0, 0.0, -2.007], [-16.053, 0.0, -2.007], [-12.04, 0.0, -2.007], [-8.027, 4.257, 0.0], [-4.013, 4.257, 0.0], [0.0, 4.257, 0.0], [-16.053, 4.257, 0.0], [-12.04, 4.257, 0.0], [-6.02, 2.838, 0.0], [-2.007, 2.838, 0.0], [-18.06, 2.838, 0.0], [-14.047, 2.838, 0.0], [-10.033, 2.838, 0.0], [-6.02, 1.419, 2.007], [-2.007, 1.419, 2.007], [-18.06, 1.419, 2.007], [-14.047, 1.419, 2.007], [-10.033, 1.419, 2.007], [-4.013, 0.0, 2.007], [0.0, 0.0, 2.007], [-16.053, 0.0, 2.007], [-12.04, 0.0, 2.007], [-8.027, 0.0, 2.007], [-4.013, 4.257, 4.013], [0.0, 4.257, 4.013], [-16.053, 4.257, 4.013], [-12.04, 4.257, 4.013], [-8.027, 4.257, 4.013], [-2.007, 2.838, 4.013], [-18.06, 2.838, 4.013], [-14.047, 2.838, 4.013], [-10.033, 2.838, 4.013], [-6.02, 2.838, 4.013], [-2.007, 1.419, 6.02], [-18.06, 1.419, 6.02], [-14.047, 1.419, 6.02], [-10.033, 1.419, 6.02], [-6.02, 1.419, 6.02], [0.0, 0.0, 6.02], [-16.053, 0.0, 6.02], [-12.04, 0.0, 6.02], [-8.027, 0.0, 6.02], [-4.013, 0.0, 6.02], [-12.05, 4.206, 7.969], [-14.093, 2.846, 8.003], [-16.087, 4.26, 8.015], [-0.039, 4.278, 8.039], [-4.002, 4.268, 8.03], [-7.984, 4.249, 8.057], [-9.994, 2.848, 8.042], [-18.094, 2.864, 8.047], [-5.99, 2.806, 8.055], [-2.024, 2.829, 8.06], [-12.028, 0.076, 9.838], [-14.111, 1.435, 10.002], [-0.027, 0.1, 10.002], [-16.144, 5.668, 10.019], [-6.035, 1.353, 10.076], [-9.978, 1.39, 10.041], [-3.933, 5.667, 10.065], [-18.066, 1.471, 10.079], [-8.009, 5.571, 10.142], [-2.016, 1.555, 10.185], [-3.455, 4.06, 11.934], [-12.424, 4.683, 11.928], [-14.215, 2.934, 11.974], [-5.93, 2.699, 12.135], [-16.299, 4.436, 12.159], [-0.288, 4.732, 12.208], [-10.217, 1.95, 12.416], [-1.54, 2.572, 12.41], [-7.6, 4.684, 12.489], [-17.846, 2.091, 12.495], [-2.002, 0.099, 13.667], [-11.827, 0.471, 13.773], [-11.836, 3.226, 13.771], [-3.934, 2.117, 13.945], [-19.366, 0.574, 13.937], [-19.342, 3.373, 13.972], [-9.102, 3.382, 14.039], [-9.07, 0.494, 14.039], [-6.352, 0.625, 14.202], [-14.244, 4.756, 14.196], [-16.645, 0.446, 14.117], [-14.159, 1.841, 14.18], [-4.21, 4.926, 14.254], [-16.611, 3.256, 14.441], [-6.437, 3.493, 14.53], [-0.825, 1.945, 15.71], [-10.773, 4.739, 15.865], [-10.778, 1.893, 15.897], [-0.815, 4.756, 15.872], [-18.206, 1.895, 16.206], [-8.116, 4.809, 16.294], [-3.122, 0.556, 16.268], [-3.147, 3.389, 16.251], [-8.099, 1.932, 16.235], [-18.189, 4.784, 16.192], [-13.108, 3.314, 16.32], [-13.114, 0.47, 16.331], [-5.426, 1.952, 16.67], [-15.478, 4.744, 16.658], [-15.48, 1.89, 16.603], [-5.495, 4.811, 16.786], [-9.746, 0.475, 18.127], [-19.782, 3.332, 18.05], [-9.741, 3.364, 18.114], [-19.789, 0.557, 18.058], [-2.03, 4.785, 18.484], [-12.068, 1.914, 18.522], [-7.074, 0.551, 18.49], [-17.099, 3.336, 18.425], [-7.069, 3.354, 18.485], [-17.1, 0.501, 18.428], [-2.036, 1.953, 18.422], [-12.066, 4.751, 18.512], [-4.365, 3.333, 18.833], [-14.413, 0.458, 18.834], [-4.362, 0.568, 18.834], [-14.412, 3.36, 18.83], [-8.702, 4.773, 20.262], [-18.728, 1.929, 20.22], [-8.717, 1.939, 20.319], [-18.712, 4.762, 20.25], [-0.974, 0.52, 20.641], [-11.013, 3.35, 20.7], [-6.002, 4.784, 20.662], [-16.029, 1.919, 20.66], [-5.991, 1.945, 20.652], [-16.035, 4.755, 20.655], [-0.975, 3.352, 20.644], [-11.013, 0.508, 20.698], [-3.291, 1.942, 21.034], [-13.336, 4.756, 21.096], [-3.292, 4.779, 21.071], [-13.334, 1.92, 21.1], [-7.623, 3.327, 22.473], [-17.66, 0.468, 22.487], [-7.627, 0.574, 22.483], [-17.661, 3.366, 22.492], [-19.987, 1.923, 22.851], [-9.946, 4.778, 22.919], [-4.932, 3.358, 22.836], [-14.969, 0.497, 22.875], [-4.932, 0.55, 22.838], [-14.971, 3.333, 22.876], [-19.999, 4.761, 22.84], [-9.953, 1.944, 22.92], [-2.265, 0.485, 23.215], [-12.267, 3.313, 23.26], [-2.267, 3.379, 23.222], [-12.26, 0.551, 23.255]]}}], "notes_on_the_results": {"notes": ["in 1 of its 2 cells the two crystals have mixed, so the interface isn't abrupt: the barrier there is that of the mixed layer found, and not of the contact's own crystal and face, and the interface energy includes the heat of that reaction, as far as this thin cell and short search let it go", "the search could add or remove atoms at the chemical potentials given, as if from a reservoir, and the interface energy includes what that gained; had the two crystals been their only source, with pure elements left over, the same cells would give 1.07 J/m², or less if those elements reacted in turn"]}, "run_times": ["structure search with the learned potential PET-MAD, 2 runs (240 to 274 atoms): 1,159 to 2,364 s each on 16 vCPUs (AMD EPYC).", "r²SCAN relaxation in our DFT code, 2 runs (240 to 274 atoms): 419 to 427 s each on 60 vCPUs (AMD EPYC).", "r²SCAN single point in our DFT code (274 atoms): 4,268 s on 60 vCPUs (AMD EPYC).", "r²SCAN single point in our DFT code (240 atoms): 480 s on 60 vCPUs (AMD EPYC)."]}